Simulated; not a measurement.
{"formula": "PrB6", "space_group": "Pm-3m", "property": "relaxed structure and ground state", "method": {"name": "r²SCAN", "program": "VASP 6.6.1", "in_general": "The crystal is relaxed with density functional theory in VASP, a plane-wave PAW code, using r²SCAN, a meta-GGA functional, with spin. DFT starts from a learned potential's guess (PET-MAD or PET-OMat) where that lies near the starting structure, and from the starting structure too where the guess goes far. A few collinear magnetic orders are tried wherever a moment survives, and the relaxation keeps the starting symmetry unless such an order lowers it. All this is at 0 K, for perfectly ordered crystals, without zero-point energy, spin–orbit coupling, a Hubbard U or long-range dispersion forces. VASP gives the energies, forces and stresses, and our own optimiser moves the atoms and the cell, with the stress corrected for the finite cutoff.", "caveats": ["Holding 4f in the core leaves false steps in formation energy. Beyond La's own error against measurement, our sesquioxides in plain r²SCAN are bound too weakly by 0.4 eV for each Pr, 0.2 for Nd and 0.1 for Sm, Gd or Lu, and too strongly by 0.1 for Tb to Er and 0.25 for Tm.", "The steps are smaller in halides and alloys. The energy above competing phases mostly cancels these steps. A frozen 4f shell overstates the lanthanides' contraction. In our r²SCAN tests against measured cells, insulators' volumes were typically 2% too large with Pr or Nd and 1 to 2% too small with Dy to Tm, against 0.5% too large with Y, La or Lu.", "Our PAW files hold the 4f electrons of Pr in the core, as those of a trivalent ion, so its 4f moments and levels are left out unless a method treats that shell by name."]}, "notes": ["Pr is calculated as trivalent, with its 4f electrons held in the core, so their moment and levels are left out.", "Holding 4f in the core leaves false steps in formation energy. Beyond La's own error against measurement, our sesquioxides in plain r²SCAN are bound too weakly by 0.4 eV for each Pr, 0.2 for Nd and 0.1 for Sm, Gd or Lu, and too strongly by 0.1 for Tb to Er and 0.25 for Tm. The steps are smaller in halides and alloys. The energy above competing phases mostly cancels these steps. A frozen 4f shell overstates the lanthanides' contraction. In our r²SCAN tests against measured cells, insulators' volumes were typically 2% too large with Pr or Nd and 1 to 2% too small with Dy to Tm, against 0.5% too large with Y, La or Lu."], "structure": {"cell": {"a": 4.14}, "sites": [["Pr", "1a", 0, 0, 0], ["B", "6f", 0.1999, 0.5, 0.5]], "relaxed_in": "r²SCAN", "starting_structure": "a measured one from the Crystallography Open Database", "before_relaxation": {"space_group": "Pm-3m", "cell": {"a": 4.121}, "sites": [["Pr", "1a", 0, 0, 0], ["B", "6f", 0.207, 0.5, 0.5]]}}, "values": {"volume_Å3_per_atom": 10.14, "density_g_per_cm3": 4.82, "formation_energy_eV_per_atom": -0.556, "band_gap_eV": 0.0, "magnetic_order_without_4f_moments": "none"}, "measured": ["Measured at an unlisted temperature: a = 4.121 Å (Wyckoff, The Structure of Crystals, supplement to the second edition, 1935; COD 5910067). Cells that old were often given in kX units, and so may be 0.2% too short. The relaxed volume is 1.4% larger. In the measured cell, the relaxed fractional coordinates put every atom within 0.03 Å of its measured place."], "notes_on_the_results": {"notes": ["Relaxed PrB₆: space group Pm-3m, 7 atoms in the primitive cell, 10.14 Å³ per atom, 4.82 g/cm³", "Neighbours: Pr has 24 B at 3.04 Å. B has 5 B (1 at 1.66 and 4 at 1.76 Å) and 4 Pr at 3.04 Å.", "Formation energy: −0.556 eV per atom, from double hcp Pr (space group P6_3/mmc) and α-rhombohedral B (space group R-3m).", "Magnetism: no moments survive from a start with parallel spins. Pr's 4f moment is left out, since its 4f electrons are held in the core.", "Band gap (r²SCAN): none, so it is a metal. The density of states at the Fermi level, averaged over about 0.1 eV, is 0.11 per eV per atom."]}, "run_times": {"this_calculation": ["VASP, r²SCAN single point, 2 runs (7 atoms): 19 s (5×5×5 k-mesh, spin-polarised, light settings) and 27 s (686 k-points) on 4 vCPUs (AMD EPYC).", "The learned potential PET-OMat, finite-difference Hessian to precondition DFT's relaxation (7 atoms): 9 s on 4 vCPUs (AMD EPYC).", "VASP, r²SCAN relaxation (7 atoms, 7×7×7 k-mesh, 2 steps): 34 s on 4 vCPUs (AMD EPYC).", "VASP, r²SCAN single point with band energies (7 atoms, 686 k-points, bands at 78 k-points): 51 s on 4 vCPUs (AMD EPYC).", "Together these used 9.3 vCPU-minutes."]}}